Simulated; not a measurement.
{"formula": "Ca2Pd3GaAl4", "space_group": "P-4m2", "property": "optical response and colour of a metal", "method": {"name": "r²SCAN", "program": "dft", "known_error": "In our tests on 21 metals, its reflectance near 633 nm missed the measured one by 4 percentage points in the median, but by 19 to 28 in copper, TiN and AuAl₂, and in an earlier test by 38 in VN."}, "notes": ["The spectrum is that of independent particles, without local fields or spin–orbit coupling. The free electrons' damping isn't calculated, but taken as 0.1 eV. The transitions between bands are smeared by 0.1 eV, and their lifetimes, which would smooth peaks and dips, are left out.", "A reflectance is a flat surface's at normal incidence, and the colour is that of its mirror reflection in daylight. They and ε are means over polarisations. The film is free-standing and has that mean ε, and the sunlight is AM1.5G. The sphere is far smaller than the wavelength, and a value for a range is a mean over photon energy.", "The lowest plasmon is taken as the first energy at which ε₁ rises through zero with an ε₂ under 2, or under 5 if that zero is sharp. The strongest peak of energy loss can lie far higher. Over 8 eV ε₁ often grazes zero, so the plasmon can be many eV wide, and another zero could have counted. Its energy hasn't been tested against measurement."], "values": {"unscreened_plasma_energy_of_free_electrons_eV": 5.18, "least_unscreened_plasma_energy_over_polarisations_eV": 3.52, "polarisation_of_plasmon_and_onset": "across c", "lowest_plasmon_eV": 13.34, "interband_onset_eV": null, "reflectance_percent": {"450 nm": 63, "550 nm": 69, "633 nm": 72, "650 nm": 72}, "permittivity_at_633_nm": {"ε1": -13, "ε2": 12}, "interband_ε2": {"0.5 eV": 92, "0.75 eV": 50, "1 eV": 41, "1.25 eV": 28, "1.5 eV": 18, "2 eV": 12, "3 eV": 4.9, "5 eV": 5.6}, "plasmonic_quality_−ε1/ε2_at_633_nm": 1.1, "colour_CIELAB": {"L*": 87, "a*": -3, "b*": 6, "C*": 7}, "sunlight_absorbed_by_an_opaque_piece_percent": 27, "daylight_through_a_10_nm_film_percent": 33, "width_of_hyperbolic_range_eV": 0.0, "absorption_of_a_small_sphere_in_water_um2_per_um3": {"400 to 700 nm": 29, "700 to 1350 nm": 3.5}, "mean_interband_ε2_from_800_to_2500_nm": 41}, "structure": {"cell": {"a": 4.227, "c": 10.665}, "sites": [["Ca", "2g", 0, 0.5, 0.2484], ["Pd", "1a", 0, 0, 0], ["Pd", "2g", 0, 0.5, 0.6299], ["Ga", "1b", 0.5, 0.5, 0], ["Al", "1c", 0.5, 0.5, 0.5], ["Al", "1d", 0, 0, 0.5], ["Al", "2g", 0, 0.5, 0.8641]], "relaxed_in": "r²SCAN", "starting_structure": "a calculated one from the Alexandria database"}, "ground_state": {"method": "r²SCAN", "program": "dft", "energy_above_hull_meV_per_atom": 88, "magnetic_order": "none"}, "notes_on_the_results": {"notes": ["The free electrons' plasma energy is 5.18 eV (5.8 across c and 3.5 along c). The plasmon is given for light polarised across c, where the crystal conducts best. With the transitions between bands, the lowest plasmon lies at 13.34 eV, where that polarisation's ε₁ rises through zero and ε₂, with the free electrons' part, is 0.80.", "Up to 8 eV, the mean ε₂ of the transitions between bands has a local peak of 7.1 at 3.8 eV. For light polarised across c, the ε₂ of the transitions between bands is already over 1 at 0.3 eV, the lowest energy that is looked at, so no onset is given. A clear window, in which it stays under 1 just above the plasmon, is looked for only where the plasmon lies under 5 eV.", "At 633 nm, depending on the polarisation, it reflects 69% across c and 77% along c, a contrast of 7 points by the unrounded values.", "Between 0.5 and 5 eV, a small sphere of it in water absorbs with its most prominent peak at 3.00 eV, where its cross-section for each volume is 59 μm² per μm³ and ε is −4.2 + 5.3i for the polarisation that absorbs most. By 5 eV that cross-section has risen further, to 85. The sphere's plasmon needs ε₁ near −3.5 and a small ε₂.", "From 3.24 eV to 3.89 eV, ε₁ is negative for one polarisation and positive for another. But to count as hyperbolic it has to be larger in size than ε₂ in both, and no such range is 0.05 eV wide. Within that stretch it comes nearest at 3.60 eV, where ε is −1.8 + 6.3i across c and 1.6 + 7.2i along c."]}, "run_times": {"this_property": ["r²SCAN single point with independent-particle optics (10 atoms, 300 k-points, 75-point k-mesh for the optics, 135 bands, k·p interpolation between the k-points): 88 s on 4 vCPUs (AMD EPYC)."]}}